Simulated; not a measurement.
{"formula": "DyH3", "space_group": "P-3c1", "property": "a calculation that gave no result", "of": {"calculation": "the study of a defect", "settings": {"put": "vacancy", "on": "H", "light": true}}, "method": {"name": "the study of a defect, for the crystal as relaxed in r²SCAN", "program": "our DFT code"}, "notes": ["The remaining notes are on the crystal's structure and ground state.", "Dy is calculated as trivalent, with its 4f electrons held in the core, so their moment and levels are left out. Its PAW file is pslibrary's, regenerated with an added f projector that was set by agreement with VASP."], "caution": "The crystal's structure or ground state is in some doubt; see the notes after the results.", "structure": {"cell": {"a": 6.312, "c": 6.585}, "sites": [["Dy", "6f", 0.3373, 0, 0.25], ["H", "2a", 0, 0, 0.25], ["H", "4d", "1/3", "2/3", 0.1873], ["H", "12g", 0.0313, 0.3523, 0.9089]], "relaxed_in": "r²SCAN", "starting_structure": "a calculated one from the Materials Project"}, "ground_state": {"method": "r²SCAN", "program": "our DFT code", "energy_above_hull_meV_per_atom": 0, "magnetic_order_without_4f_moments": "none"}, "notes_on_the_results": {"notes": ["Across so narrow a gap the permittivity is found on a coarse k-mesh, and there a polar vibration is imaginary, at 163i cm⁻¹. Either the crystal would distort or that mesh is too coarse.", "The remaining notes are on the crystal's structure and ground state.", "The ground state's bands, in r²SCAN, touch or overlap only slightly, and that functional can close a real gap."]}, "run_times": {"this_calculation": ["Our DFT code, r²SCAN single point (24 atoms, 4×4×4 k-mesh): 6 s on 4 vCPUs (AMD EPYC).", "Our DFT code, HSE06 single point with band energies, 2 runs (24 atoms, 100 k-points): 65 s (bands at 1 k-point) and 3.1 min (bands at 4 k-points) on 16 vCPUs (AMD EPYC).", "Our DFT code, r²SCAN DFPT permittivity and Born charges with their ground state (24 atoms, 48 k-points): 62 s on 16 vCPUs (AMD EPYC).", "Our DFT code, r²SCAN DFPT Γ-point phonons with their ground state (24 atoms, 48 k-points): 6.1 min on 16 vCPUs (AMD EPYC).", "Together these used 3.0 vCPU-hours."]}}